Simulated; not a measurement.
{"title": "First ligand exchange, on β-Si₃N₄(0001) with 6.0 NH₂ and 6.0 NH per nm²: TiCp(NMe₂)₃ binds at N–H and loses NMe₂ as HNMe₂", "sort": "first ligand exchange", "process": "Steps of this sort occur in a precursor's half-cycle of atomic layer deposition. These molecules and this surface are one of many combinations that were calculated for comparison, and need not be a working process.", "equation": "N–H* + TiCp(NMe₂)₃ → N–Ti(C₅H₅)(NMe₂)₂* + HNMe₂", "notation": "A star marks what is bound to the surface. Cp is cyclopentadienyl and NMe₂ is dimethylamido.", "surface": "β-Si₃N₄(0001) with 6.0 NH₂ and 6.0 NH per nm²", "molecules": ["TiCp(NMe₂)₃, (cyclopentadienyl)tris(dimethylamido)titanium", "HNMe₂, dimethylamine"], "series": [{"series": "on several surfaces: TiCp(NMe₂)₃ binds at X–H and loses NMe₂ as HNMe₂", "what_changes": "the surface", "here": "β-Si₃N₄(0001) with 6.0 NH₂ and 6.0 NH per nm²"}, {"series": "on β-Si₃N₄(0001) with 6.0 NH₂ and 6.0 NH per nm²: M(C₅H₅)(NMe₂)₃ binds at N–H and loses NMe₂ as HNMe₂", "what_changes": "the central atom M", "here": "Ti"}, {"series": "on β-Si₃N₄(0001) with 6.0 NH₂ and 6.0 NH per nm²: a precursor of Ti binds at N–H and loses NMe₂ as HNMe₂", "what_changes": "the rest of the precursor", "here": "TiCp(NMe₂)₃"}], "method": {"slab": "The slab was cut from the bulk crystal, with five atomic planes. Its lowest layers are held at the bulk's places, and their cut bonds are capped with H. Its top was annealed with the learned potential PET-MAD-S 1.6, and r²SCAN+rVV10 then chose among several forms. The cell has r²SCAN+rVV10's own lattice constants. The crystal's own narrow channels run straight through the slab, to its held back. For this record DFT relaxed all but the 60 held atoms of the slab's 159 (Si₄₅N₆₉H₄₅), in a periodic cell of 13.16 by 13.16 Å at 120° (1.50 nm²) that is 30 Å high. Any DFT that went into making the slab beforehand, as for its lattice constants, was done in our DFT code, another plane-wave PAW code.", "dft": "Plane-wave PAW DFT in VASP 6.6.1, with a cutoff of 500 eV, the Γ point alone, Gaussian smearing of 0.01 eV and a dipole correction. Each gas is one molecule in a box, at the same cutoff. The PAW datasets are VASP's C_GW_new, H_GW, N_GW_new, Si and Ti_sv_GW, whose projectors are applied in real space on slabs. Structures were converged on r²SCAN+rVV10's own forces, to 0.03 eV/Å unless a doubt says otherwise, by our optimiser, in which a learned potential only chooses the next point. Each energy is then a single point from a fresh start, with its total moment held at a whole number. Where a closed shell on a slab had orbitals that polarise easily, or a narrow gap, a start with opposed moments was tried too, and a triplet if that won, if the gap was narrow or, in r²SCAN+rVV10, if one atom had filled and empty levels close together. A molecule with a small gap was tried at other total moments. Other methods began from r²SCAN+rVV10's moments, and on a slab kept an open shell's total. The lowest state is given, and that search can miss a lower one. The values in HSE06-D3(BJ), rev-vdW-DF2 and RPBE are such single points on r²SCAN+rVV10's structures, and not those methods' own minima or saddles. RPBE has no dispersion term, so can put a state that dispersion binds, as it does a large adsorbed molecule, far too high. Short launches in RPBE start each run, seed its spins, and print the charges of r²SCAN+rVV10's orbitals, which they then hold still. Their energies and forces, of which VASP can warn, aren't used.", "search": "Paths were searched with the potential PET-MAD (PET-MAD-S 1.6, learned from r²SCAN without spin), with D3(BJ) added. From 18 choices of reacting atoms it relaxed 224 poses with the bonds half made, tried to climb from 32 of them to saddles, and drove the bonds from 20 other starts, and found 42 paths, repeats included. The choices were of these sorts: at an NH₂ bonded to one Si, with that group's own hydrogen; at an NH bonded to two Si, with that group's own hydrogen; at an NH₂ bonded to one Si, with the proton of a neighbour, an NH bonded to two Si; at an NH bonded to two Si, with the proton of a neighbour, an NH₂ bonded to one Si; at an NH bonded to two Si, with that group's own hydrogen, from a start that also touches an NH₂ bonded to one Si; at an NH₂ bonded to one Si, with that group's own hydrogen, from a start that also touches an NH bonded to two Si; at an NH₂ bonded to one Si, with that group's own hydrogen, from a start that also touches an NH₂ bonded to one Si. A second learned potential made 189 further searches for saddles and relaxed 200 poses of the adsorbed gas. 9 of the lowest paths were then tried in DFT. The record gives one that runs downhill from the gas if there is one, and otherwise the lowest, preferring those without side reactions. Each saddle has a negative curvature in DFT, and was followed down on both sides. A lower path, or another reaction altogether, may exist. Any barrier between the gas and the path's start wasn't searched for in DFT.", "clusters": "A value “on a cluster” is the slab's in HSE06-D3(BJ), plus the named method's less HSE06-D3(BJ)'s on C11H28N4SiTi, which is cut from each structure around the reacting atoms, with H on its 3 cut bonds. A gas is its own cluster. Those runs are PySCF's, all-electron and scalar-relativistic (X2C), with density fitting and no counterpoise correction. The functionals are in x2c-TZVPPall with added diffuse functions, and the VV10 and rVV10 terms are evaluated on densities that were converged without them. Whatever the cluster leaves out, such as most of a molecule's binding by dispersion, stays the hybrid's. As a test of the cut, the change from r²SCAN+rVV10 to HSE06-D3(BJ) in the barrier differs by 0.03 eV between cluster and slab, or 2% of that value. In six other cases, ωB97M-V's values on a cluster lay a mean 0.07 eV (6%) from its values on the whole slab in our DFT code, mostly binding more, and 0.19 eV (25%) for one adsorption.", "zero_point_terms": "They are harmonic, from the vibrations of 14 atoms at and around the reacting bonds, with all the others held. Each is for r²SCAN+rVV10's own states, and needn't suit a method whose value is between others. None is given for a value whose free molecule isn't wholly among those atoms. DFT's are from central differences of 0.03 Å, which soften the turning of an X–H, so that a free H₂'s or HF's reads up to about 200i cm⁻¹. "}, "known_errors": ["This sort of step missed our check against measurements. Against 4 measured apparent activation energies, of silanes with silica's OH and of water with Al–CH₃, with zero-point terms added, r²SCAN+rVV10 was off by 0.27 eV on average (31% of their mean size), and too low in 2. On the same structures the error was 0.26 eV (30%) in HSE06-D3(BJ), 0.28 eV (33%) in rev-vdW-DF2, 0.48 eV (56%) in RPBE. Of 5 differences over 0.3 eV between those cases, r²SCAN+rVV10 had the right sign in 3, and was off by 0.45 eV (55%) on average. One reference was measured in supercritical CO₂, and one is our slope through two measured rates. No barrier of a metal precursor, or on a nitride, was checked. As a rough test of energies, one molecule's ligand exchanges in r²SCAN+rVV10 released this share of a whole cycle's measured heat, which includes the film's condensation: 72% for Al₂O₃. These checks, and any counts of repeated searches, are from calculations in our DFT code, another code. On our DFT code's structures for 81 cases, VASP's barriers and energies differed from that code's by a mean 0.016 eV in r²SCAN+rVV10 (1.4% of their mean size), by 0.009 eV or less in HSE06-D3(BJ) and RPBE (under 1%), and by 0.031 eV in rev-vdW-DF2 (3%). In the 38 quickest of 64 cases that were repeated whole, r²SCAN+rVV10's values differed by a median 0.013 eV (1%). But three of those searches ended with another path or site, and had values up to fourfold, or 1.5 eV, apart.", "In 97 random steps of this kind, searched with one potential, a second search with twice the tries found a path more than 0.1 eV lower, or one with no barrier, in 16, where barriers averaged 0.9 eV. Three slower ones hadn't ended, and neither search can find a mechanism that wasn't among its routes.", "In our DFT code, a finer k-mesh moved barriers and reaction energies by under 0.01 eV on average (under 1%), and by 0.17 eV at most.", "Energies are electronic ones, extrapolated to no smearing, with no zero-point, thermal or entropy terms and no spin–orbit coupling. They hold for this slab and coverage, and the slab's size wasn't varied for this case."], "doubts": ["Some of these results are doubtful; see the notes after them."], "reacting_bonds": {"site_and_mechanism": "at an NH₂ bonded to one Si, with that group's own hydrogen", "bonds_to_form": ["H137–N172", "Ti160–N134"], "bonds_to_break": ["N134–H137"], "bonds_free_to_break_or_stay": ["Ti160–N172"]}, "outcome": "One saddle was found on the path.", "values": [{"quantity": "barrier", "definition": "The energy of the saddle less that of the adsorbed complex. The path itself starts 0.08 eV above the latter, and no barrier between those two was calculated.", "eV": {"r²SCAN+rVV10": 1.52, "HSE06-D3(BJ)": 1.56, "rev-vdW-DF2": 1.51, "RPBE": 2.19, "ωB97M-V on a cluster": 1.6}, "agreement": "The slab's 3 methods with dispersion span 0.05 eV, or 3% of r²SCAN+rVV10's value.", "zero_point_term_to_add_eV": {"r²SCAN+rVV10": -0.05}}, {"quantity": "saddle's energy from the gas", "definition": "The energy of the saddle less that of the reactants apart. It's negative where the saddle lies below the gas's level.", "eV": {"r²SCAN+rVV10": 0.69, "HSE06-D3(BJ)": 0.69, "rev-vdW-DF2": 0.81, "RPBE": 2.75, "ωB97M-V on a cluster": 0.73}, "agreement": "The slab's 3 methods with dispersion agree on the sign, and span 0.12 eV, or 17% of r²SCAN+rVV10's value. RPBE, without dispersion, has the same sign as r²SCAN+rVV10."}, {"quantity": "reverse barrier", "definition": "The energy of the saddle less that of the path's end.", "eV": {"r²SCAN+rVV10": 0.06, "HSE06-D3(BJ)": 0.07, "rev-vdW-DF2": 0.02, "RPBE": -0.24, "ωB97M-V on a cluster": 0.17}, "agreement": "The slab's 3 methods with dispersion span 0.05 eV. RPBE, without dispersion, has the opposite sign to r²SCAN+rVV10.", "zero_point_term_to_add_eV": {"r²SCAN+rVV10": -0.09}}, {"quantity": "largest rise", "definition": "Each method's own largest rise from one state to a later one, between the reactants and the products, among the states that it calculated. In r²SCAN+rVV10 it's from the adsorbed complex to the saddle.", "eV": {"r²SCAN+rVV10": 1.52, "HSE06-D3(BJ)": 1.56, "rev-vdW-DF2": 1.51, "RPBE": 2.99, "ωB97M-V on a cluster": 1.6}, "agreement": "The slab's 3 methods with dispersion span 0.05 eV, or 3% of r²SCAN+rVV10's value.", "zero_point_term_to_add_eV": {"r²SCAN+rVV10": -0.05}}, {"quantity": "adsorption energy", "definition": "The energy of the adsorbed complex less that of the reactants apart. It's negative where the gas binds, before it reacts. Only places near the reacting sites were searched.", "eV": {"r²SCAN+rVV10": -0.83, "HSE06-D3(BJ)": -0.87, "rev-vdW-DF2": -0.7, "RPBE": 0.56, "ωB97M-V on a cluster": -0.87}, "agreement": "The slab's 3 methods with dispersion agree on the sign, and span 0.17 eV, or 20% of r²SCAN+rVV10's value. RPBE, without dispersion, has the opposite sign to r²SCAN+rVV10."}, {"quantity": "reaction energy", "definition": "The energy of the products apart less that of the reactants apart. It's negative where the step releases energy. The surface after was relaxed from this path's end, and may not be in its lowest form.", "eV": {"r²SCAN+rVV10": 0.04, "HSE06-D3(BJ)": -0.13, "rev-vdW-DF2": 0.18, "RPBE": 1.23, "ωB97M-V on a cluster": -0.13}, "agreement": "The slab's 3 methods with dispersion disagree on the sign, and span 0.31 eV. RPBE, without dispersion, has the same sign as r²SCAN+rVV10. ωB97M-V on a cluster has the opposite sign to r²SCAN+rVV10."}, {"quantity": "reaction energy to the lowest product found", "definition": "The same equation's energy, to the lowest product of a separate search over sites and conformers, which a learned potential proposed and DFT relaxed. No path to that product was calculated. This case's series take this value. Its route or site, before it relaxed: at an NH₂ bonded to one Si, with that group's own hydrogen.", "eV": {"r²SCAN+rVV10": -0.34, "HSE06-D3(BJ)": -0.51, "rev-vdW-DF2": -0.19, "RPBE": 0.97}, "agreement": "The slab's 3 methods with dispersion agree on the sign, and span 0.32 eV, or 94% of r²SCAN+rVV10's value. RPBE, without dispersion, has the opposite sign to r²SCAN+rVV10."}, {"quantity": "reaction energy before anything leaves", "definition": "The energy of the path's end less that of the reactants apart.", "eV": {"r²SCAN+rVV10": 0.63, "HSE06-D3(BJ)": 0.62, "rev-vdW-DF2": 0.79, "RPBE": 2.99, "ωB97M-V on a cluster": 0.56}, "agreement": "The slab's 3 methods with dispersion agree on the sign, and span 0.17 eV, or 27% of r²SCAN+rVV10's value. RPBE, without dispersion, has the same sign as r²SCAN+rVV10."}, {"quantity": "desorption energy of what leaves", "definition": "The energy of the products apart less that of the path's end. It includes the surface's relaxation afterwards, and no barrier to it was searched for.", "eV": {"r²SCAN+rVV10": -0.59, "HSE06-D3(BJ)": -0.75, "rev-vdW-DF2": -0.61, "RPBE": -1.76, "ωB97M-V on a cluster": -0.69}, "agreement": "The slab's 3 methods with dispersion agree on the sign, and span 0.16 eV, or 27% of r²SCAN+rVV10's value. RPBE, without dispersion, has the same sign as r²SCAN+rVV10.", "zero_point_term_to_add_eV": {"r²SCAN+rVV10": -0.07}}], "rate_constants": {"about": "log₁₀ of rates in s⁻¹ over one saddle at one site, by harmonic transition-state theory. Each takes its method's energies, and r²SCAN+rVV10's quantum vibrations of the atoms that the zero-point terms cover, with those under 50 cm⁻¹ raised to that. The spread is that of the methods with dispersion. It isn't the whole error, since tunnelling, other paths, anharmonic motion and the other atoms' entropy are left out. None is given where a barrier is too low for the theory, or from a molecule that the method binds by under 3kT. They haven't been checked against measurements, and aren't rates of growth or etching.", "tables": [{"of": "From the adsorbed complex over the saddle. The molecule can desorb instead, so this doesn't rank gases by how readily they react.", "rates": [{"celsius": 100, "log10_per_second": {"r²SCAN+rVV10": -7.7, "HSE06-D3(BJ)": -8.3, "rev-vdW-DF2": -7.7, "RPBE": null, "ωB97M-V on a cluster": -8.9}, "spread_in_decades": 1.2}, {"celsius": 200, "log10_per_second": {"r²SCAN+rVV10": -3.6, "HSE06-D3(BJ)": -4.1, "rev-vdW-DF2": -3.5, "RPBE": null, "ωB97M-V on a cluster": -4.5}, "spread_in_decades": 1.0}, {"celsius": 300, "log10_per_second": {"r²SCAN+rVV10": -0.9, "HSE06-D3(BJ)": -1.3, "rev-vdW-DF2": -0.8, "RPBE": null, "ωB97M-V on a cluster": -1.6}, "spread_in_decades": 0.8}, {"celsius": 400, "log10_per_second": {"r²SCAN+rVV10": 1.0, "HSE06-D3(BJ)": 0.7, "rev-vdW-DF2": 1.0, "RPBE": null, "ωB97M-V on a cluster": 0.4}, "spread_in_decades": 0.6}]}]}, "notes": ["HSE06-D3(BJ)'s exact exchange is on VASP's coarser grid (PRECFOCK = Fast). "], "states": {"about": "All of these are r²SCAN+rVV10's, unless a key names another method. An atom's number is its place in the cell, and a bonded neighbour is any atom within about 1.3 times the sum of the covalent radii, which at a saddle can be a mere contact. Energies count from the surface before the step, with any arriving gas far away. An imaginary wavenumber is from DFT's curvature along a direction that the optimiser's model gave, so its size is roughly a lower limit. Stiff vibrations are the harmonic ones above 1300 cm⁻¹, of the atoms around the reacting bonds alone. A slab's gap and edges are those of the whole thin slab at its k-points, surface states and underside included, so they aren't the material's own. Where a molecule has no bound empty level, its LUMO is a state of its box. The dipole is the whole cell's, and is positive where its positive end is on top. Bader's charges are from VASP's smooth valence density, in basins that critic2 found, and in tests lay up to 0.23 e from those of our DFT code (about 6% of Si's, and 10% of H's). Bader's charges are left out where their basins were doubtful, and on a slab with covalent bonds between like atoms, where their signs can mislead. Hirshfeld's are on another scale, and are usually several times smaller. ", "in_order": [{"state": "the surface before the step", "is": "a minimum", "lengths_Å": {"N134–H137": 1.01}, "stiff_vibrations_per_cm": [1526, 3503, 3603], "bonded_neighbours_Å": {"N134": "H140 1.01, H137 1.01, Si86 1.73", "H137": "N134 1.01"}, "bader_charges_e": {"N134": -1.65, "H137": 0.42}, "hirshfeld_charges_e": {"N134": -0.29, "H137": 0.1}, "gap_eV": {"r²SCAN+rVV10": 3.7, "HSE06-D3(BJ)": 4.14}, "band_edges_from_the_vacuum_eV": {"r²SCAN+rVV10": {"highest_filled": -4.24, "lowest_empty": -0.54}, "HSE06-D3(BJ)": {"highest_filled": -4.86, "lowest_empty": -0.73}}, "dipole_e_Å": 0.76}, {"state": "the arriving gas", "is": "a molecule of TiC₁₁H₂₃N₃", "lengths_Å": {"Ti160–N172": 1.93}, "bonded_neighbours_Å": {"N172": "C173 1.45, C171 1.46, Ti160 1.93"}, "hirshfeld_charges_e": {"N172": -0.25}, "homo_lumo_gap_eV": {"r²SCAN+rVV10": 2.97, "HSE06-D3(BJ)": 3.97}}, {"state": "the adsorbed complex", "is": "a minimum off the path, the lowest that was found with the gas whole, which may lie at another site", "energy_eV": -0.83, "lengths_Å": {"Ti160–N172": 1.96, "Ti160–H137": 3.11, "H195–H159": 2.18}, "bonded_neighbours_Å": {"H137": "N134 1.02", "H159": "N153 1.01", "N172": "C173 1.45, C171 1.45, Ti160 1.96", "H195": "C191 1.10"}, "hirshfeld_charges_e": {"H137": 0.09, "H159": 0.09, "N172": -0.26, "H195": 0.03}, "gap_eV": {"r²SCAN+rVV10": 2.84, "HSE06-D3(BJ)": 3.89}, "dipole_e_Å": 0.69}, {"state": "the path's start", "is": "a minimum", "energy_eV": -0.75, "lengths_Å": {"H137–N172": 2.9, "Ti160–N134": 3.94, "N134–H137": 1.01, "Ti160–N172": 1.96}}, {"state": "the saddle", "is": "a saddle", "energy_eV": 0.69, "lengths_Å": {"H137–N172": 1.15, "Ti160–N134": 2.86, "N134–H137": 1.55, "Ti160–N172": 2.19}, "angles_deg": {"N134–H137–N172": 160, "Ti160–N172–H137": 84, "H137–N134–Ti160": 55, "N172–Ti160–N134": 62}, "bonded_neighbours_Å": {"N134": "H140 1.02, Si86 1.71", "H137": "N172 1.15", "N172": "H137 1.15, C173 1.47, C171 1.48, Ti160 2.19"}, "hirshfeld_charges_e": {"N134": -0.39, "H137": 0.05, "N172": -0.16}, "gap_eV": {"r²SCAN+rVV10": 2.14, "HSE06-D3(BJ)": 3.15}, "dipole_e_Å": 0.95}, {"state": "the path's end", "is": "a minimum", "energy_eV": 0.63, "lengths_Å": {"H137–N172": 1.04, "Ti160–N134": 2.41, "N134–H137": 1.89, "Ti160–N172": 2.31}, "bonded_neighbours_Å": {"N134": "H140 1.02, Si86 1.72, Ti160 2.41", "H137": "N172 1.04", "N172": "H137 1.04, C173 1.47, C171 1.48, Ti160 2.31"}, "hirshfeld_charges_e": {"N134": -0.42, "H137": 0.06, "N172": -0.14}, "gap_eV": {"r²SCAN+rVV10": 2.45, "HSE06-D3(BJ)": 3.45}, "dipole_e_Å": 0.67}, {"state": "the surface after the step", "is": "a minimum", "lengths_Å": {"Ti160–N134": 1.99}, "stiff_vibrations_per_cm": [3319], "bonded_neighbours_Å": {"N134": "H140 1.03, Si86 1.73, Ti160 1.99"}, "hirshfeld_charges_e": {"N134": -0.43}, "gap_eV": {"r²SCAN+rVV10": 2.58, "HSE06-D3(BJ)": 3.66}, "band_edges_from_the_vacuum_eV": {"r²SCAN+rVV10": {"highest_filled": -4.36, "lowest_empty": -1.79}, "HSE06-D3(BJ)": {"highest_filled": -4.94, "lowest_empty": -1.29}}, "dipole_e_Å": 0.65}, {"state": "the leaving gas", "is": "a molecule of C₂H₇N", "lengths_Å": {"H137–N172": 1.01}, "bonded_neighbours_Å": {"H137": "N172 1.01", "N172": "H137 1.01, C173 1.45, C171 1.45"}, "bader_charges_e": {"H137": 0.39, "N172": -1.14}, "hirshfeld_charges_e": {"H137": 0.1, "N172": -0.17}, "homo_lumo_gap_eV": {"r²SCAN+rVV10": 5.13, "HSE06-D3(BJ)": 5.61}}]}, "structures": {"about": "Positions in Å of the reacting groups and the atoms that hold them, with the vacuum along +z. The slab is periodic in its plane, so two bonded atoms may be printed a cell apart. The minima and saddles are r²SCAN+rVV10's."}, "notes_on_the_results": {"doubts": ["The products apart lie below the path's end, so the surface or the molecule has rearranged, and the desorption energy is no plain binding energy."]}, "run_times": ["search for the step's paths with the learned potential PET-MAD and D3(BJ) (197 atoms): 11,565 s on 16 vCPUs (AMD EPYC).", "first guesses at the step's saddles with the learned potential PET-MAD and D3(BJ) (197 atoms): 1,575 s on 16 vCPUs (AMD EPYC).", "searches for saddles and their ends with a learned potential, and not DFT, 3 runs (197 atoms): 51 to 406 s each on one shared H100.", "relaxations with a learned potential, and not DFT, 2 runs (187 to 197 atoms): 45 to 75 s each on one shared H100.", "checks of the proposed structures with the learned potential PET-MAD and D3(BJ), 2 runs (197 atoms): 88 to 586 s each on 8 vCPUs (AMD EPYC, Intel Xeon).", "search for the lowest product with the learned potential PET-MAD and D3(BJ) (197 atoms): 1,091 s on 16 vCPUs (AMD EPYC).", "single points of a molecule or a capped cluster in HSE06-D3(BJ), ωB97M-V, r²SCAN+rVV10, in a triple-zeta basis, in PySCF, 2 runs (7 to 10 atoms): 20 to 36 s each on 8 vCPUs (AMD EPYC, Intel Xeon).", "single points of a molecule or a capped cluster in HSE06-D3(BJ), ωB97M-V, r²SCAN+rVV10, in a triple-zeta basis, in PySCF, 5 runs (35 to 45 atoms): 361 to 949 s each on 16 vCPUs (AMD EPYC, Intel Xeon)."]}